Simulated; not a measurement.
{"material": "amorphous Al₄₂P₂₆Si₂₃Ti₉ oxide", "family": "silicate glasses and oxynitrides", "design": {"base": "Al", "second": "P", "second_percent": 26, "third": "Ti", "third_percent": 9, "fourth": "Si", "fourth_percent": 23, "nitrogen": 0}, "nominal_atomic_percent": {"Al": 14.38, "O": 65.75, "P": 8.9, "Si": 7.88, "Ti": 3.08}, "method": "The learned potential PET-MAD-S 1.6 cooled 6 melts of about 101 atoms (starting temperature 3700 to 4400 K) at 81 to 96 K/ps, with its pressure corrected to DFT's, to 45% of their starting temperature, and then to 300 K in a few ps. r²SCAN+rVV10 then relaxed each glass's atoms and volume at 0 K. Springs kept the hot anions from pairing. So fast a quench leaves more disorder than a real glass has, and the composition may really crystallise or unmix. VASP then calculated the cells in r²SCAN+rVV10 at one k-point, without spin. A cell counts as relaxed if no force is over 0.15 eV/Å. A learned potential proposes how the ions follow a strain or a field, and directions in which it slides are pinned. That can leave one cell's modulus a fifth too high. The moduli are Voigt's averages, an upper bound. Neighbours are counted within 1.32 times the cation's usual distance to its three nearest anions, and their means are over the cations. The mean bond length averages each kind of bond's median. The formation energy is from the elements' crystals and molecules, whose runs had their own cutoff and k-meshes, with no correction. The electrons' responses are plain r²SCAN's. The spectrum is of independent electrons on a finer mesh, with the empty bands raised by HSE06's shift. Tauc's line is fitted where α is 30,000 to 100,000 per cm, and no gap is given where it ends well below the cells' lowest transitions. The index is at 633 nm, from ε∞ in a finite field, with that spectrum's dispersion.", "check_against_measurements": {"summary": "Against measurements on dense films and bulk glasses of oxides and oxynitrides, this method's mean error, and its root-mean-square error in a change, were: density 1% low and 5% (45 cases); Young's modulus 18% low and 21% (29 cases); index 1% high and 3% (34 cases); dielectric constant κ 3% low and 37% (76 cases); Tauc gap 13% low and 23% (31 cases, and 1 with no value). Over amorphous materials of all sorts, they were 1% high and 2% for 50 bond lengths, and 1% high and 13% for 53 coordination numbers. No formation energy or thermal conductivity was compared.", "properties": {"density": {"bar": "met", "least_change_taken_as_resolved": "12%"}, "Young's modulus": {"bar": "missed, with an error in a change of 21% (23% among films), against a bar of 11% and 64% for predicting no change", "least_change_taken_as_resolved": "26%"}, "refractive index": {"bar": "missed, with an error in a change of 4.1% among films, against a bar of 3.5% and 19% for predicting no change", "least_change_taken_as_resolved": "7%"}, "dielectric constant κ": {"bar": "missed, with an error in a change of 37% (45% among films), against a bar of 15% and 90% for predicting no change", "least_change_taken_as_resolved": "57%"}, "Tauc gap": {"bar": "missed, with an error in a change of 23%, against a bar of 9% and 39% for predicting no change", "least_change_taken_as_resolved": "26%"}, "mean bond length": {"bar": "missed, with an error in a change of 2.7% among films, against a bar of 2% and 22% for predicting no change", "least_change_taken_as_resolved": "4%"}, "mean coordination number": {"bar": "missed, with an error in a change of 13% (15% among films), against a bar of 10% and 69% for predicting no change", "least_change_taken_as_resolved": "17%"}}}, "density_g_per_cm3": {"mean": 2.552, "standard_error": 0.052, "cells": 6}, "youngs_modulus_gpa": {"mean": 77.528, "standard_error": 6.145, "cells": 5}, "refractive_index": {"mean": 1.566, "standard_error": 0.01, "cells": 4}, "static_dielectric_constant": {"mean": 5.278, "standard_error": 0.126, "cells": 4}, "tauc_gap_ev": {"mean": 4.657, "standard_error": 0.325, "cells": 4}, "mean_coordination": {"mean": 4.149, "standard_error": 0.024, "cells": 6}, "mean_bond_length_angstrom": {"mean": 1.688, "standard_error": 0.002, "cells": 6}, "formation_energy_ev_per_atom": {"mean": -2.922, "standard_error": 0.004, "cells": 6}, "reuss_lower_bound_on_youngs_modulus_gpa": 71.728, "neighbours": {"Al": {"O": {"number": 4.182, "median_distance_angstrom": 1.768}}, "O": {"Al": {"number": 0.922, "median_distance_angstrom": 1.768}, "P": {"number": 0.541, "median_distance_angstrom": 1.525}, "Si": {"number": 0.481, "median_distance_angstrom": 1.622}, "Ti": {"number": 0.218, "median_distance_angstrom": 1.897}}, "P": {"O": {"number": 4.0, "median_distance_angstrom": 1.525}}, "Si": {"O": {"number": 4.0, "median_distance_angstrom": 1.622}}, "Ti": {"O": {"number": 4.833, "median_distance_angstrom": 1.897}}}, "spectrum": {"note": "Near and below the gap it includes the defect states that so fast a quench leaves.", "photon_energy_ev": [3.7, 4.2, 4.7, 5.2, 5.7, 6.2, 6.7, 7.2, 7.7], "epsilon_2": [0.0, 0.003, 0.019, 0.077, 0.324, 0.587, 0.631, 0.59, 0.656]}, "notes_on_the_results": {"remarks": ["Cell 1 gave no elastic constants. They came out unstable, which this method's noise can cause.", "HSE06's highest filled and lowest empty levels at Γ, which may be a defect's, lie 4.33, 4.16, 4.23, 5.11 eV apart in the cells. It puts the six levels on each side of the gap 1.33 eV further apart, on average, than r²SCAN does.", "Tauc's line is fitted to the cells' mean r²SCAN spectrum of independent electrons, raised by that much, where α is 30,000 to 100,000 cm⁻¹. α first reaches 10,000 cm⁻¹ at 5.10 eV and 100,000 cm⁻¹ at 6.20 eV.", "The cells' own indices are 1.559, 1.578, 1.585, 1.540, and those cells' mean density is 2.524 g/cm³."]}, "run_times": ["melt and quench on the learned potential PET-MAD-S 1.6 (with VASP's single points, to correct its pressure), 6 runs (97 to 102 atoms): 6,925 to 13,393 s each on 4 vCPUs (AMD EPYC).", "r²SCAN+rVV10 relaxation in VASP, 6 runs (97 to 102 atoms): 219 to 896 s each on 16 vCPUs (AMD EPYC, Intel Xeon).", "r²SCAN response to a field in VASP, 4 runs (97 to 102 atoms): 1,558 to 2,461 s each on 16 vCPUs (AMD EPYC).", "r²SCAN+rVV10 force constants in VASP, 4 runs (97 to 102 atoms): 717 to 1,235 s each on 16 vCPUs (AMD EPYC).", "r²SCAN+rVV10 elastic constants in VASP, with no result: 1,536 s on 16 vCPUs (AMD EPYC).", "HSE06 levels in VASP, 4 runs (97 to 102 atoms): 149 to 427 s each on 16 vCPUs (AMD EPYC).", "r²SCAN optical spectrum in VASP, 4 runs (97 to 102 atoms): 463 to 826 s each on 16 vCPUs (AMD EPYC).", "r²SCAN response to a field in VASP (again, by damped steps, as the Born charges had missed their sum rule), 3 runs (97 to 102 atoms): 1,203 to 2,572 s each on 16 vCPUs (AMD EPYC, Intel Xeon).", "r²SCAN+rVV10 elastic constants in VASP, 5 runs (97 to 102 atoms): 940 to 2,083 s each on 16 vCPUs (AMD EPYC, Intel Xeon)."]}